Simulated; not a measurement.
{"formula": "C16H12N4O2S", "space_group": "P-1", "property": "orbital make-up of the electronic states", "method": {"name": "r²SCAN+rVV10, with Löwdin's projections of the states", "program": "our DFT code", "known_error": "In our tests on 61 crystals, our DFT code and VASP agreed within 0.05 eV on a centre and 1 point on a share nine times in ten, but another choice of orbitals often changes a share by 10 to 60% of itself, and typically moves a centre by 0.1 eV, or by 0.3 for an early metal's d and 0.7 for a metal's p."}, "notes": ["Our DFT code projects the states on free atoms' orbitals, made orthogonal by Löwdin's method, and our own script averages over energy, so counts and shares are approximate.", "A shell's centre is the mean energy of the middle 80% of its filled states, over all its element's atoms, and its marks are the means around their 10% and 90% points. Its count includes its share of the bonds, so a formally empty shell has one too.", "Energies are from the valence-band top, and states are counted down to −12 eV. A shell may have gaps between its marks, so its centre is a mean and needn't be a level. Weight in a distant band can pull a mark far out, and the centre too.", "The shares of the highest filled and the lowest empty state are means over any states that are degenerate with them. Those within 0.3 eV can differ, since a flatter band nearby can outweigh that state.", "The rest of the states lies in shells that aren't named, such as most elements' outer s, or in no orbital, as between the atoms."], "caution": "Some of these results are doubtful; see the notes after them.", "structure": {"cell": {"a": 6.987, "b": 8.205, "c": 12.666, "alpha": 81.79, "beta": 76.62, "gamma": 84.22}, "sites": [["C", "2i", 0.0303, 0.0646, 0.1463], ["C", "2i", 0.044, 0.8689, 0.3431], ["C", "2i", 0.0358, 0.9711, 0.6561], ["C", "2i", 0.0477, 0.869, 0.7543], ["C", "2i", 0.1112, 0.9053, 0.1445], ["C", "2i", 0.1175, 0.801, 0.2433], ["C", "2i", 0.1338, 0.7082, 0.756], ["C", "2i", 0.1827, 0.5329, 0.3439], ["C", "2i", 0.2081, 0.567, 0.7635], ["C", "2i", 0.2495, 0.5703, 0.1396], ["C", "2i", 0.2825, 0.4036, 0.7747], ["C", "2i", 0.2912, 0.3147, 0.8767], ["C", "2i", 0.3512, 0.3156, 0.6817], ["C", "2i", 0.3616, 0.1498, 0.8873], ["C", "2i", 0.4298, 0.1463, 0.6917], ["C", "2i", 0.4313, 0.064, 0.798], ["H", "2i", 0.0233, 0.1419, 0.0702], ["H", "2i", 0.0477, 0.7935, 0.4201], ["H", "2i", 0.0301, 0.5178, 0.3888], ["H", "2i", 0.0945, 0.923, 0.5787], ["H", "2i", 0.1226, 0.5674, 0.1028], ["H", "2i", 0.1705, 0.8595, 0.0666], ["H", "2i", 0.2618, 0.5805, 0.3968], ["H", "2i", 0.2521, 0.413, 0.3247], ["H", "2i", 0.2438, 0.3767, 0.9494], ["H", "2i", 0.3118, 0.4448, 0.1557], ["H", "2i", 0.3603, 0.6409, 0.081], ["H", "2i", 0.3661, 0.0866, 0.9677], ["O", "2i", 0.4097, 0.1734, 0.2635], ["O", "2i", 0.4676, 0.8229, 0.9107], ["N", "2i", 0.1905, 0.6417, 0.242], ["N", "2i", 0.3486, 0.3781, 0.5786], ["N", "2i", 0.485, 0.0866, 0.5955], ["N", "2i", 0.4994, 0.1053, 0.1843], ["S", "2i", 0.4374, 0.2334, 0.5035]], "relaxed_in": "r²SCAN+rVV10", "starting_structure": "a measured one from the Crystallography Open Database"}, "values": {"filled_shells": {"C 2p": {"electrons_per_atom": 2.7, "centre_eV": -5.66, "lower_mark_eV": -9.8, "upper_mark_eV": -2.0}, "H 1s": {"electrons_per_atom": 0.7, "centre_eV": -6.28, "lower_mark_eV": -10.1, "upper_mark_eV": -3.9}, "O 2p": {"electrons_per_atom": 4.4, "centre_eV": -4.36, "lower_mark_eV": -9.1, "upper_mark_eV": -2.0}, "N 2p": {"electrons_per_atom": 2.9, "centre_eV": -5.55, "lower_mark_eV": -9.2, "upper_mark_eV": -1.9}, "S 3p": {"electrons_per_atom": 3.1, "centre_eV": -5.06, "lower_mark_eV": -9.2, "upper_mark_eV": -2.2}}, "shares_within_0.3_eV_of_the_valence_band_top_percent": {"C 2p": 62, "N 2p": 25, "H 1s": 6, "O 2p": 4, "S 3p": 2, "the rest": 1}, "shares_within_0.3_eV_of_the_conduction_band_bottom_percent": {"C 2p": 46, "N 2p": 23, "O 2p": 17, "S 3p": 11, "H 1s": 1, "the rest": 3}, "shares_of_the_highest_filled_state_percent": {"C 2p": 68, "N 2p": 22, "H 1s": 4, "O 2p": 3, "S 3p": 2, "the rest": 1}, "shares_of_the_lowest_empty_state_percent": {"C 2p": 49, "N 2p": 22, "O 2p": 15, "S 3p": 10, "H 1s": 1, "the rest": 3}}, "ground_state": {"method": "r²SCAN+rVV10", "program": "our DFT code", "energy_above_hull_meV_per_atom": 375, "magnetic_order": "none"}, "notes_on_the_results": {"notes": ["What a shell has below the lowest energy that is counted, as in the 2s bands of N, O and F, is left out, so its count can be short. That limit may run through a band here, so the marks and centres of H 1s may depend on it.", "The remaining notes are on the crystal's structure and ground state.", "In our tests on crystals of molecules, so narrow a gap in r²SCAN+rVV10 was typically 25 to 40% narrower than HSE06's, which may itself be too narrow."]}, "run_times": {"this_property": ["Our DFT code, r²SCAN+rVV10 single point with density of states (70 atoms, 60 k-points, 280-point k-mesh for the density of states): 3.7 min on 16 vCPUs (Intel Xeon)."]}}